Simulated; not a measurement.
{"formula": "Zn2InCr3S8", "space_group": "R-3m", "property": "lattice thermal conductivity", "of": {"temperature_K": 300}, "method": {"name": "the phonons' Boltzmann equation with three-phonon, four-phonon and isotope scattering but none by spins, and wave-like tunnelling between branches, on forces from r²SCAN", "program": "The DFT code, phono3py 4.13 and FourPhonon 1.3, with our own scripts for the force constants", "known_error": "In our test of r²SCAN near 300 K on 44 crystals that are bonded in three dimensions, it lay typically 13% above single crystals' measured values and 50% above polycrystals', and one in ten was off by a factor of 2. None of those was a metal or a magnet, or held hydrogen."}, "notes": ["The conductivity is a mean over directions, for the perfect lattice as it is at 0 K, whether or not that survives to this temperature.", "The force constants were fitted to the forces in 46 randomly displaced supercells, with Born charges found by perturbation theory with PBEsol+U, on the crystal as relaxed in that, with a U of 2.8 eV on Cr.", "The forces are those of the antiferromagnetic state that was calculated, at 0 K. Heat that the spins carry is left out, and so is their scattering of phonons. That scattering would lower the lattice's part, above all where the spins are disordered. In our test at 300 K, MnF₂, MnO and MnTe, and NiO and Fe₂O₃ with a U, came out at 0.7 to 1.4 times their measured conductivities, but Cr₂O₃ at 3.4 times.", "The strongest bonds set the cubic forces' share, which says little of a loosely held atom.", "The carriers' medians are weighted by the heat that each mode carries, and that of the free path needn't be the product of the other two. These medians follow whichever modes still carry the heat, so more scattering can raise them.", "Branches are counted from the lowest at each wavevector.", "The phonons' mesh has 729 wavevectors, and a listed mode's share of the heat is that of all its equivalent wavevectors together. The modes nearest Γ also stand for the longer waves that the mesh misses, so their shares, and those of the lowest frequencies, depend on the mesh.", "Tunnelling between branches is in the conductivity, and is left out of the shares of the heat and of the medians.", "The crystal is taken as perfectly ordered, and any mixing of its elements on one kind of site, as in a solid solution, would usually lower the conductivity, and greatly if their masses differ widely.", "An element's sites are numbered in the order in which the structure lists them.", "The heat capacity and the diffusivity too are the vibrations' alone.", "Wavevectors q are in the reciprocal axes of the conventional cell.", "The remaining notes are on the crystal's structure and ground state.", "r²SCAN can choose the wrong magnetic order, or give one to a crystal that really has none."], "caution": "The crystal's structure or ground state is in some doubt; see the notes after the results.", "values": {"conductivity_W_per_m_K": 11, "conductivity_by_axis_W_per_m_K": {"a": 12, "b": 12, "c": 11}, "isotopically_pure_conductivity_W_per_m_K": 12, "conductivity_in_100_nm_grains_W_per_m_K": 4.8, "conductivity_by_axis_within_one_100_nm_grain_W_per_m_K": {"a": 5.1, "b": 5.1, "c": 4.1}, "frequency_below_which_heat_is_carried_in_100_nm_grains_cm-1": {"50%": 71, "90%": 205}, "percent_of_heat_by_the_lowest_three_branches_in_100_nm_grains": 60, "lattice_thermal_diffusivity_mm2_per_s": 5.8, "isochoric_heat_capacity_MJ_per_m3_K": 1.96, "heat_carriers": {"median_free_path_nm": 190, "median_speed_km_per_s": 3.1, "median_lifetime_ps": 57, "percent_of_heat_capacity_that_carries_half_the_heat": 0.4}, "frequency_below_which_heat_is_carried_cm-1": {"50%": 44, "90%": 146}, "percent_of_heat_by_frequency_cm-1": {"0 to 20": 15, "20 to 40": 32, "40 to 60": 21, "60 to 80": 12, "80 to 100": 5, "100 to 120": 4, "120 to 140": 2, "140 to 160": 3, "160 to 180": 2, "180 to 200": 1, "over 200": 4}, "percent_of_heat_by_branch": {"1": 25, "2": 34, "3": 23, "4": 2, "5": 1, "6": 2, "7 to 42": 13}, "modes_that_carry_the_most_heat": [{"branch": 3, "at": "q = (1/9, 0, 0)", "equivalent_wavevectors": 6, "frequency_cm-1": 36, "speed_km_per_s": 5.9, "lifetime_ps": 110, "percent_of_heat": 7.7}, {"branch": 2, "at": "q = (1/9, 0, 0)", "equivalent_wavevectors": 6, "frequency_cm-1": 20, "speed_km_per_s": 3.3, "lifetime_ps": 310, "percent_of_heat": 6.8}, {"branch": 1, "at": "q = (1/9, 0, 0)", "equivalent_wavevectors": 6, "frequency_cm-1": 18, "speed_km_per_s": 3.1, "lifetime_ps": 240, "percent_of_heat": 4.6}, {"branch": 1, "at": "q = (0, 1/9, 1/3)", "equivalent_wavevectors": 6, "frequency_cm-1": 29, "speed_km_per_s": 3.3, "lifetime_ps": 170, "percent_of_heat": 3.5}, {"branch": 2, "at": "q = (1/9, 0, 1/3)", "equivalent_wavevectors": 6, "frequency_cm-1": 30, "speed_km_per_s": 3.4, "lifetime_ps": 160, "percent_of_heat": 3.4}, {"branch": 2, "at": "q = (0, 1/9, 1/3)", "equivalent_wavevectors": 6, "frequency_cm-1": 30, "speed_km_per_s": 3.3, "lifetime_ps": 160, "percent_of_heat": 3.2}, {"branch": 3, "at": "q = (0, 0, 1/3)", "equivalent_wavevectors": 2, "frequency_cm-1": 39, "speed_km_per_s": 6.2, "lifetime_ps": 94, "percent_of_heat": 2.8}, {"branch": 3, "at": "q = (1/9, 0, 1/3)", "equivalent_wavevectors": 6, "frequency_cm-1": 52, "speed_km_per_s": 5.7, "lifetime_ps": 48, "percent_of_heat": 2.8}], "heat_capacity_weighted_anharmonic_linewidth_percent_of_frequency": 0.99, "cubic_forces_at_classical_thermal_displacements_percent_of_harmonic": 17, "four_phonon_percent_of_heat_carrying_phonons_scattering": 5, "tunnelling_percent_of_conductivity": 2}, "structure": {"cell": {"a": 7.165, "c": 17.744}, "sites": [["Zn", "6c", 0, 0, 0.3758], ["In", "3a", 0, 0, 0], ["Cr", "9d", 0.5, 0, 0.5], ["S", "6c", 0, 0, 0.2409], ["S", "18h", 0.1593, 0.8407, 0.0922]], "relaxed_in": "r²SCAN", "starting_structure": "a calculated one, made by putting other elements into a structure from the Materials Project or the Crystallography Open Database and relaxing it with the learned potential PET-OMat"}, "ground_state": {"method": "r²SCAN", "program": "dft", "energy_above_hull_meV_per_atom": 22, "magnetic_order": "antiferromagnetic"}, "notes_on_the_results": {"notes": ["The conductivity would be 6% higher without four-phonon scattering, and unchanged in the relaxation-time approximation.", "Our own correction for the longest sound waves, which phono3py's mesh samples poorly, gives 17% of the conductivity.", "The grains' walls are taken to scatter every phonon. The conductivity in grains includes 0.23 W/(m K) of tunnelling, which was calculated again with the walls' scattering added to the modes' widths. The values by axis within one grain include tunnelling.", "By the fitted force constants, the lowest optical mode at Γ is 88 cm⁻¹, moving the atoms mostly perpendicular to c, with 61% of its kinetic energy on In, 21% on S (12% on S2) and 19% on Cr; and the lowest mode of the waves that double the cell, at q = (1/2, 0, 1/2), is 60 cm⁻¹, moving the atoms mostly perpendicular to c, with 60% of its kinetic energy on In, 22% on S (20% on S2) and 11% on Zn. A mode can be low because its atoms are heavy, so these shares needn't show which atom is held most loosely.", "A separate calculation of its harmonic spectrum, by frozen waves, found no imaginary mode at its own wavevectors.", "The remaining notes are on the crystal's structure and ground state.", "Without a U, the gap in r²SCAN of a compound with moments on an open d shell can be several times too narrow."]}, "run_times": {"this_property": ["Drawing of randomly displaced supercells: 1 s on 4 vCPUs (AMD EPYC).", "r²SCAN single point, 50 runs (spin-polarised): from 30 s (84 atoms, 6 k-points) to 2.8 min (140 atoms, 2×2×2 k-mesh) on 16 vCPUs, summing to 56 min.", "PBEsol+U single point (28 atoms, 25 k-points, spin-polarised): 16 s on 4 vCPUs (AMD EPYC).", "PBEsol+U single point (28 atoms, 108 k-points, spin-polarised): 12 s on 16 vCPUs (AMD EPYC).", "PBEsol+U relaxation (28 atoms, 25 k-points, spin-polarised, 5 steps): 12 s on 16 vCPUs (AMD EPYC).", "PBEsol+U single point with band energies, 2 runs (28 atoms, 108 k-points, spin-polarised): 25 s (bands at 27 k-points) and 26 s (bands at 35 k-points) on 16 vCPUs (AMD EPYC).", "PBEsol+U DFPT permittivity and Born charges with their ground state (28 atoms, 32 k-points, further k-points of its own for the field's response, spin-polarised): 2.1 min on 16 vCPUs (AMD EPYC).", "phono3py and FourPhonon, phonon Boltzmann transport with three-phonon scattering and randomly sampled four-phonon processes, after a fit of force constants to given forces (14 atoms, 729 three-phonon q-points): 7.1 min on 16 vCPUs (AMD EPYC).", "Together these used 18 vCPU-hours."]}}